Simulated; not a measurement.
{"formula": "LiBiO2", "space_group": "Ibam", "property": "effective masses", "method": {"name": "r²SCAN+rVV10 without spin–orbit coupling or phonons, as the bare bands' conductivity masses, averaged over each edge's carriers at 300 K", "program": "The DFT code and BoltzTraP2 26.3.1", "known_error": "In our tests against HSE06 with spin–orbit coupling, r²SCAN's mean masses were 8% off for the electrons of 12 semiconductors and 13% off for the holes of nine, which were mostly too light."}, "notes": ["The layers lie in the ac plane.", "A carrier's mass is the harmonic mean over directions.", "The distance to the next band is the least at one k-point, among the states within 0.1 eV of the edge.", "Spin–orbit coupling on its heavy atoms can change the masses markedly.", "Values are capped at 50 mₑ. A heavier mass is only rough, and the interpolation's noise can make it far too light.", "Coordinates of k are in the reciprocal axes of the conventional cell.", "The remaining notes are on the crystal's structure and ground state.", "Without spin–orbit coupling, a wide gap in r²SCAN+rVV10 of an oxide of Bi is typically within about 10% of the measured edge of absorption.", "With spin–orbit coupling a gap in r²SCAN+rVV10 is usually too narrow, so it needn't be nearer the real one than the gap without."], "values": {"electron_mass_mₑ": 0.33, "electron_masses_by_direction_mₑ": {"along c": 0.17, "along a": 0.3, "along b": "over 50"}, "electron_mass_within_layers_mₑ": 0.22, "electron_density_of_states_mass_mₑ": 1.6, "effective_density_of_conduction_states_at_300_K_per_cm3": 5.2e+19, "conduction_bottom_at": "near k = (0.5, 0.4, 0.32)", "distance_to_the_next_conduction_band_eV": 0.01, "hole_mass_mₑ": 1.1, "hole_masses_by_direction_mₑ": {"along c": 0.49, "along a": 1.4, "along b": 31}, "hole_mass_within_layers_mₑ": 0.73, "hole_density_of_states_mass_mₑ": 3.4, "effective_density_of_valence_states_at_300_K_per_cm3": 1.5e+20, "valence_top_at": "near k = (0.52, 0, 0.37)", "distance_to_the_next_valence_band_eV": 0.2}, "structure": {"cell": {"a": 5.301, "b": 18.138, "c": 4.658}, "sites": [["Li", "8g", 0, 0.2488, 0.25], ["Bi", "8j", 0.2434, 0.0896, 0], ["O", "8j", 0.153, 0.9167, 0], ["O", "8j", 0.2462, 0.7021, 0]], "relaxed_in": "r²SCAN+rVV10", "starting_structure": "a calculated one from the Materials Project"}, "ground_state": {"method": "r²SCAN+rVV10", "program": "dft", "energy_above_hull_meV_per_atom": 0, "magnetic_order": "none"}, "notes_on_the_results": {"notes": ["Electrons, whose edge lies at a point near k = (0.5, 0.4, 0.32): 0.17 mₑ along c, 0.30 along a and 430 along b, with a harmonic mean of 0.33. Within the layers the mass runs from 0.17 mₑ along c to 0.30 along a, with a harmonic mean of 0.22. Their density-of-states mass, with all bands and valleys, is 1.62 mₑ. At the edge's own wavevector, the next band lies 0.19 eV higher. Among the states within 0.1 eV of the edge, that vertical distance falls to about 0.01 eV."]}, "run_times": {"this_property": ["r²SCAN+rVV10 single point with band energies, 6 runs (16 atoms, 48 k-points): from 6 s (bands at 50 k-points) to 20 s (bands at 320 k-points) on 16 vCPUs (AMD EPYC), summing to 87 s.", "r²SCAN+rVV10 single point with band energies (16 atoms, 48 k-points, bands at 2 k-points): 8 s on 4 vCPUs (AMD EPYC).", "BoltzTraP2, band interpolation and Boltzmann transport (16 atoms, 6 bands, 753 irreducible k-points): 33 s on 4 vCPUs (AMD EPYC).", "Together these used 26 vCPU-minutes."]}}